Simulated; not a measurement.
{"formula": "Na3ZnF6", "space_group": "P2_1/c", "property": "refractive index and optical absorption", "method": {"name": "r²SCAN by independent particles, moved to HSE06's gap, without excitons, local fields, phonons or spin–orbit coupling", "program": "dft", "known_error": "Our tests don't cover a spectrum that fails its checks."}, "notes": ["Coordinates of k are in the reciprocal axes of the conventional cell.", "The remaining notes are on the crystal's structure and ground state.", "r²SCAN can choose the wrong magnetic order, or give one to a crystal that really has none."], "caution": "Some of these results are doubtful; see the notes after them.", "structure": {"cell": {"a": 5.389, "b": 5.756, "c": 9.538, "beta": 124.43}, "sites": [["Na", "2a", 0, 0, 0], ["Na", "4e", 0.2261, 0.0681, 0.7492], ["Zn", "2d", 0.5, 0, 0.5], ["F", "4e", 0.1667, 0.1741, 0.4479], ["F", "4e", 0.2445, 0.7149, 0.422], ["F", "4e", 0.3966, 0.0576, 0.2718]], "relaxed_in": "r²SCAN", "starting_structure": "a calculated one from the Alexandria database"}, "values": {"refractive_index_at_589_nm": null, "onset_of_direct_absorption_at_1_per_μm_eV": null}, "ground_state": {"method": "r²SCAN", "program": "dft", "energy_above_hull_meV_per_atom": 0, "magnetic_order": "ferromagnetic", "kind_of_order_is_decided_in_this_method": false}, "notes_on_the_results": {"notes": ["The unshifted direct gap is under 0.15 eV. The dipoles grow as one over that gap, and a shift doesn't shrink them, so the absorption near the edge can be far too high. So none of the figures in these notes is given as a value.", "Optical spectrum by independent particles, in the DFT code with r²SCAN, without excitons, local fields, phonons or spin–orbit coupling. Every transition is moved up by 1.19 eV, which makes the least direct gap 1.30 eV, as in HSE06. The band gap in HSE06 is 1.25 eV, and without phonons nothing is absorbed between the two.", "The transition across r²SCAN's least direct gap, at a point near k = (0.02, 0.19, −0.02), is forbidden or nearly so: its Kane energy 2|p|²/m is under 0.01 eV. No transition at that point up to 3.0 eV higher has a mean Kane energy of 1 eV. But absorption is strong just above that gap, from transitions at other k-points, so this one doesn't describe the edge, which is given no Kane energy.", "Averaged over polarisations, absorption reaches 1 per μm (10⁴ cm⁻¹) at 1.30 eV, which is 0.05 eV above the band gap of 1.25 eV, and 10 per μm at 1.30 eV. At 589 nm (2.10 eV) it is 17 per μm.", "Up to 8 eV, the mean ε₂, smoothed by 0.1 eV, has peaks of 2.9 at 2.2 eV and 4.1 at 4.3 eV.", "With the ions held, the mean permittivity is 3.90 in the static limit, for a long-wave index of 1.97 and a birefringence of 0.300. At 589 nm the mean refractive index is 2.19 (1.88 along b, 2.17 at 10° from a and 2.50 nearly perpendicular to the ab plane), with a birefringence of 0.617. That photon's energy lies above the direct gap, so the index there is the real part of a complex one, and can change fast with the wavelength. The mean index doesn't rise from 656 nm to 486, where it is 1.87 and 1.70, so it has no Abbe number.", "Sunlight (AM1.5G) offers 37.5 mA/cm² above the band gap of 1.25 eV, of which a film 500 nm thick on a mirror, with no reflection at its front, absorbs 25.8. With only the radiative loss of a perfect absorber with that gap, the film's efficiency would be 22.5%.", "The shift exceeds the gap that it corrects, so the strength of the absorption near the edge is uncertain. In a magnet one shift for all transitions is crude, and those within an ion's own shell, which colour many such crystals, are missing.", "The remaining notes are on the crystal's structure and ground state.", "The magnetic order is undecided, since the lowest states are too close to rank with confidence.", "In r²SCAN, a gap as narrow as this crystal's is often half the real one, or less."]}, "run_times": {"this_property": ["HSE06 single point with band energies (20 atoms, 36 k-points, bands at 8 k-points, spin-polarised): 84 s on 16 vCPUs (Intel Xeon).", "r²SCAN single point with independent-particle optics (20 atoms, 448 k-points, 224-point k-mesh for the optics, 138 bands, k·p interpolation between the k-points, spin-polarised): 1.8 min on 16 vCPUs (Intel Xeon).", "r²SCAN single point with independent-particle optics (20 atoms, 448 k-points, 1 k-point for the optics, 24 empty bands, spin-polarised): 2.8 min on 16 vCPUs (Intel Xeon).", "Together these used 95 vCPU-minutes."]}}